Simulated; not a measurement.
{"series": "Wurtzites with 4 Ca on cation sites and 4 Ti on cation sites, in a cell of 48 formula units, stress-free", "what_changes": "the host", "about": "These values are gathered from the members' own records, and the series may have further members that aren't given here. A pair of members is compared in the methods that have both. The methods disagree on it if two put it in opposite orders, each by more than any stated margin, and it's otherwise too close to tell if one is within that margin. Signs are counted likewise. A percentage is null where the mean size is within the margin. Agreement between methods doesn't show that they're right.", "quantities": [{"quantity": "the rock salt phase's energy over the wurtzite phase's, in meV per formula unit", "methods_and_checks": ["DFT, from structures that the learned potential PET-MAD proposed. Each semilocal functional has its own relaxations, and any other method is a single point on those of r²SCAN+rVV10. Rock salt's cations are always quasi-random. The nearest checks against measurements follow, for r²SCAN+rVV10. The dopant's share past which rock salt is lower than wurtzite, against where it first appears in films: 33% off on 4 values (mark 25%). This missed our marks. It's 49% against 35 to 40% in AlScN, 37% against 58% in ZnMgO, and 19% against 30% in AlCrN."], "members": [{"member": "AlN", "r²SCAN+rVV10": 254.6, "r²SCAN": 298.1, "PBEsol": 163.5, "LDA": 144.8, "HSE06": 257.1}, {"member": "GaN", "r²SCAN+rVV10": 613.2, "r²SCAN": 667.7, "PBEsol": 579.0, "LDA": 583.2, "HSE06": 682.9}, {"member": "Al0.75Sc0.25N", "r²SCAN+rVV10": 109.4, "r²SCAN": 153.9, "PBEsol": 38.6, "LDA": 12.2, "HSE06": 127.3}, {"member": "Al0.67Sc0.33N", "r²SCAN+rVV10": 49.2, "r²SCAN": 94.3, "PBEsol": -11.1, "LDA": -38.6, "HSE06": 71.8}], "agreement": {"margin": 2.0, "all methods": {"on_each_member's_sign": {"agree": 3, "disagree": 1}, "on_each_pair's_order": {"agree": 6, "disagree": 0}}, "r²SCAN against r²SCAN+rVV10": {"on_each_member's_sign": {"agree": 4, "disagree": 0}, "on_each_pair's_order": {"agree": 6, "disagree": 0}, "mean_difference": 46.9, "mean_absolute_difference_as_percent_of_the_mean_size": 18.3, "mean_absolute_difference_in_changes_between_members_as_percent_of_their_mean_size": 1.8}, "PBEsol against r²SCAN+rVV10": {"on_each_member's_sign": {"agree": 3, "disagree": 1}, "on_each_pair's_order": {"agree": 6, "disagree": 0}, "mean_difference": -64.1, "mean_absolute_difference_as_percent_of_the_mean_size": 25.0, "mean_absolute_difference_in_changes_between_members_as_percent_of_their_mean_size": 9.9}, "LDA against r²SCAN+rVV10": {"on_each_member's_sign": {"agree": 3, "disagree": 1}, "on_each_pair's_order": {"agree": 6, "disagree": 0}, "mean_difference": -81.2, "mean_absolute_difference_as_percent_of_the_mean_size": 31.6, "mean_absolute_difference_in_changes_between_members_as_percent_of_their_mean_size": 13.5}, "HSE06 against r²SCAN+rVV10": {"on_each_member's_sign": {"agree": 4, "disagree": 0}, "on_each_pair's_order": {"agree": 6, "disagree": 0}, "mean_difference": 28.2, "mean_absolute_difference_as_percent_of_the_mean_size": 11.0, "mean_absolute_difference_in_changes_between_members_as_percent_of_their_mean_size": 11.2}}}, {"quantity": "the wurtzite phase's gap, in eV", "methods_and_checks": ["DFT, from structures that the learned potential PET-MAD proposed. Each semilocal functional has its own relaxations, and any other method is a single point on those of r²SCAN+rVV10. The gap counts a defect's level. The nearest checks against measurements follow. The HSE06 gap, against AlScN, AlBN, AlYN and ZnMgO films: 12% off on 13 values (mark 10%); the changes are 39% off; 7 of 8 go the right way. This missed our marks."], "members": [{"member": "AlN", "r²SCAN+rVV10": 1.99, "r²SCAN": 1.99, "PBEsol": 1.73, "LDA": 1.71, "HSE06": 2.96}, {"member": "GaN", "r²SCAN+rVV10": 2.04, "r²SCAN": 2.04, "PBEsol": 1.72, "LDA": 1.72, "HSE06": 2.98}, {"member": "Al0.75Sc0.25N", "r²SCAN+rVV10": 1.93, "r²SCAN": 1.93, "PBEsol": 1.67, "LDA": 1.65, "HSE06": 2.8}, {"member": "Al0.67Sc0.33N", "r²SCAN+rVV10": 1.92, "r²SCAN": 1.93, "PBEsol": 1.68, "LDA": 1.7, "HSE06": 2.78}], "agreement": {"margin": 0.03, "all methods": {"on_each_member's_sign": {"agree": 4, "disagree": 0}, "on_each_pair's_order": {"agree": 2, "disagree": 0, "too_close_to_tell": 4}}, "r²SCAN against r²SCAN+rVV10": {"on_each_member's_sign": {"agree": 4, "disagree": 0}, "on_each_pair's_order": {"agree": 5, "disagree": 0, "too_close_to_tell": 1}, "mean_difference": 0.0025, "mean_absolute_difference_as_percent_of_the_mean_size": 0.1, "mean_absolute_difference_in_changes_between_members_as_percent_of_their_mean_size": 7.1}, "PBEsol against r²SCAN+rVV10": {"on_each_member's_sign": {"agree": 4, "disagree": 0}, "on_each_pair's_order": {"agree": 4, "disagree": 0, "too_close_to_tell": 2}, "mean_difference": -0.27, "mean_absolute_difference_as_percent_of_the_mean_size": 13.7, "mean_absolute_difference_in_changes_between_members_as_percent_of_their_mean_size": 57.1}, "LDA against r²SCAN+rVV10": {"on_each_member's_sign": {"agree": 4, "disagree": 0}, "on_each_pair's_order": {"agree": 2, "disagree": 0, "too_close_to_tell": 4}, "mean_difference": -0.275, "mean_absolute_difference_as_percent_of_the_mean_size": 14.0, "mean_absolute_difference_in_changes_between_members_as_percent_of_their_mean_size": 71.4}, "HSE06 against r²SCAN+rVV10": {"on_each_member's_sign": {"agree": 4, "disagree": 0}, "on_each_pair's_order": {"agree": 4, "disagree": 0, "too_close_to_tell": 2}, "mean_difference": 0.91, "mean_absolute_difference_as_percent_of_the_mean_size": 46.2, "mean_absolute_difference_in_changes_between_members_as_percent_of_their_mean_size": 95.2}}}, {"quantity": "the barrier to uniform reversal by the layered hexagonal structure, in meV per formula unit", "methods_and_checks": ["DFT, from structures that the learned potential PET-MAD proposed. Each semilocal functional has its own relaxations, and any other method is a single point on those of r²SCAN+rVV10. A barrier is its top over the starting state, so it leaves out the larger climb from any lower structure on the way. Barriers have no measured values. The nearest checks against measurements follow, for r²SCAN+rVV10. The steepest slope of a uniform reversal's energy against its polarisation, in stress-free cells, against alloy films' coercive fields: 4.0 times as large on 9 values (mark 50%). This missed our marks. In clamped AlScN it's 6 times. Films switch by nuclei and moving walls. That slope's relative changes, against those of coercive fields: the changes are 39% off; 12 of 14 go the right way. This met our marks."], "members": [{"member": "AlN", "r²SCAN+rVV10": 183.9, "r²SCAN": 193.7, "PBEsol": 146.2, "LDA": 141.6, "HSE06": 183.2}, {"member": "GaN", "r²SCAN+rVV10": 350.2, "r²SCAN": 359.5, "PBEsol": 325.6, "LDA": 333.7, "HSE06": 359.2}, {"member": "Al0.75Sc0.25N", "r²SCAN+rVV10": 86.5, "r²SCAN": 96.2, "PBEsol": 55.8, "LDA": 47.6, "HSE06": 87.3}, {"member": "Al0.67Sc0.33N", "note": "Its own record lists a doubt. In LDA, the reversed state of the route by the layered hexagonal structure flattened into the non-polar layered structure.", "r²SCAN+rVV10": 58.3, "r²SCAN": 67.8, "PBEsol": 32.8, "HSE06": 59.8}], "agreement": {"margin": 2.0, "all methods": {"on_each_member's_sign": {"agree": 4, "disagree": 0}, "on_each_pair's_order": {"agree": 6, "disagree": 0}}, "r²SCAN against r²SCAN+rVV10": {"on_each_member's_sign": {"agree": 4, "disagree": 0}, "on_each_pair's_order": {"agree": 6, "disagree": 0}, "mean_difference": 9.57, "mean_absolute_difference_as_percent_of_the_mean_size": 5.6, "mean_absolute_difference_in_changes_between_members_as_percent_of_their_mean_size": 0.2}, "PBEsol against r²SCAN+rVV10": {"on_each_member's_sign": {"agree": 4, "disagree": 0}, "on_each_pair's_order": {"agree": 6, "disagree": 0}, "mean_difference": -29.6, "mean_absolute_difference_as_percent_of_the_mean_size": 17.5, "mean_absolute_difference_in_changes_between_members_as_percent_of_their_mean_size": 4.6}, "HSE06 against r²SCAN+rVV10": {"on_each_member's_sign": {"agree": 4, "disagree": 0}, "on_each_pair's_order": {"agree": 6, "disagree": 0}, "mean_difference": 2.65, "mean_absolute_difference_as_percent_of_the_mean_size": 1.8, "mean_absolute_difference_in_changes_between_members_as_percent_of_their_mean_size": 3.1}, "LDA against r²SCAN+rVV10": {"on_each_member's_sign": {"agree": 3, "disagree": 0}, "on_each_pair's_order": {"agree": 3, "disagree": 0}, "mean_difference": -32.6, "mean_absolute_difference_as_percent_of_the_mean_size": 15.7, "mean_absolute_difference_in_changes_between_members_as_percent_of_their_mean_size": 9.8}}}, {"quantity": "the barrier on the lowest free path found, in meV per formula unit", "methods_and_checks": ["DFT, from structures that the learned potential PET-MAD proposed. Each semilocal functional has its own relaxations, and any other method is a single point on those of r²SCAN+rVV10. A barrier is its top over the starting state, so it leaves out the larger climb from any lower structure on the way. On a free path the rows of atoms needn't reverse in step, so its barrier depends on the cell's size. The main method is r²SCAN+rVV10. The other methods have only the saddle that is highest in the main one. Barriers have no measured values. The nearest checks against measurements follow, for r²SCAN+rVV10. The steepest slope of a uniform reversal's energy against its polarisation, in stress-free cells, against alloy films' coercive fields: 4.0 times as large on 9 values (mark 50%). This missed our marks. In clamped AlScN it's 6 times. Films switch by nuclei and moving walls. That slope's relative changes, against those of coercive fields: the changes are 39% off; 12 of 14 go the right way. This met our marks."], "members": [{"member": "AlN", "r²SCAN+rVV10": 80.6, "r²SCAN": 76.4, "PBEsol": 79.2, "LDA": 82.9, "HSE06": 76.9}, {"member": "GaN", "r²SCAN+rVV10": 92.1, "r²SCAN": 86.9, "PBEsol": 85.0, "LDA": 90.9, "HSE06": 83.6}, {"member": "Al0.75Sc0.25N", "note": "Its own record lists a doubt. In LDA no saddle was found near the free path's top, so it has no value there.", "r²SCAN+rVV10": 60.3, "r²SCAN": 59.2, "PBEsol": 53.5, "HSE06": 58.5}, {"member": "Al0.67Sc0.33N", "note": "Its own record lists a doubt. In LDA no saddle was found near the free path's top, so it has no value there.", "r²SCAN+rVV10": 47.9, "r²SCAN": 56.2, "PBEsol": 22.3, "HSE06": 49.3}], "agreement": {"margin": 2.0, "all methods": {"on_each_member's_sign": {"agree": 4, "disagree": 0}, "on_each_pair's_order": {"agree": 6, "disagree": 0}}, "r²SCAN against r²SCAN+rVV10": {"on_each_member's_sign": {"agree": 4, "disagree": 0}, "on_each_pair's_order": {"agree": 6, "disagree": 0}, "mean_difference": -0.55, "mean_absolute_difference_as_percent_of_the_mean_size": 6.7, "mean_absolute_difference_in_changes_between_members_as_percent_of_their_mean_size": 28.5}, "PBEsol against r²SCAN+rVV10": {"on_each_member's_sign": {"agree": 4, "disagree": 0}, "on_each_pair's_order": {"agree": 6, "disagree": 0}, "mean_difference": -10.2, "mean_absolute_difference_as_percent_of_the_mean_size": 14.6, "mean_absolute_difference_in_changes_between_members_as_percent_of_their_mean_size": 47.7}, "HSE06 against r²SCAN+rVV10": {"on_each_member's_sign": {"agree": 4, "disagree": 0}, "on_each_pair's_order": {"agree": 6, "disagree": 0}, "mean_difference": -3.15, "mean_absolute_difference_as_percent_of_the_mean_size": 5.5, "mean_absolute_difference_in_changes_between_members_as_percent_of_their_mean_size": 20.7}, "LDA against r²SCAN+rVV10": {"on_each_member's_sign": {"agree": 2, "disagree": 0}, "on_each_pair's_order": {"agree": 1, "disagree": 0}, "mean_difference": 0.55, "mean_absolute_difference_as_percent_of_the_mean_size": 2.0, "mean_absolute_difference_in_changes_between_members_as_percent_of_their_mean_size": 30.4}}}, {"quantity": "the polarisation that reverses by the layered hexagonal structure, in μC/cm²", "methods_and_checks": ["DFT, from structures that the learned potential PET-MAD proposed. Each semilocal functional has its own relaxations, and any other method is a single point on those of r²SCAN+rVV10. The nearest checks against measurements follow, for r²SCAN+rVV10. The polarisation, against the remanent one of AlScN, AlBN, AlYN, AlGdN, GaScN and ZnMgO films: 7% off on 15 values (mark 10%); the changes are 37% off; 6 of 6 go the right way. This met our marks."], "members": [{"member": "AlN", "r²SCAN+rVV10": 126.8, "r²SCAN": 126.7, "PBEsol": 125.7, "LDA": 127.4}, {"member": "GaN", "r²SCAN+rVV10": 127.7, "r²SCAN": 127.3, "PBEsol": 127.5, "LDA": 129.9}, {"member": "Al0.75Sc0.25N", "r²SCAN+rVV10": 106.5, "r²SCAN": 107.3, "PBEsol": 104.1, "LDA": 103.7}, {"member": "Al0.67Sc0.33N", "note": "Its own record lists a doubt. In LDA, the reversed state of the route by the layered hexagonal structure flattened into the non-polar layered structure.", "r²SCAN+rVV10": 97.2, "r²SCAN": 99.2, "PBEsol": 91.6}], "agreement": {"margin": 0.3, "all methods": {"on_each_member's_sign": {"agree": 4, "disagree": 0}, "on_each_pair's_order": {"agree": 6, "disagree": 0}}, "r²SCAN against r²SCAN+rVV10": {"on_each_member's_sign": {"agree": 4, "disagree": 0}, "on_each_pair's_order": {"agree": 6, "disagree": 0}, "mean_difference": 0.575, "mean_absolute_difference_as_percent_of_the_mean_size": 0.7, "mean_absolute_difference_in_changes_between_members_as_percent_of_their_mean_size": 7.2}, "PBEsol against r²SCAN+rVV10": {"on_each_member's_sign": {"agree": 4, "disagree": 0}, "on_each_pair's_order": {"agree": 6, "disagree": 0}, "mean_difference": -2.33, "mean_absolute_difference_as_percent_of_the_mean_size": 2.0, "mean_absolute_difference_in_changes_between_members_as_percent_of_their_mean_size": 15.7}, "LDA against r²SCAN+rVV10": {"on_each_member's_sign": {"agree": 3, "disagree": 0}, "on_each_pair's_order": {"agree": 3, "disagree": 0}, "mean_difference": 0.0, "mean_absolute_difference_as_percent_of_the_mean_size": 1.6, "mean_absolute_difference_in_changes_between_members_as_percent_of_their_mean_size": 23.6}}}]}